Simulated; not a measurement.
{"formula": "Nb2Pt9Cu", "space_group": "P4/mmm", "property": "electric field gradients and quadrupole couplings", "method": {"name": "r²SCAN", "program": "dft", "known_error": "These runs use's own PAW data, which differ from the ground state's."}, "notes": ["The gradients are for atoms at rest. Vzz is the tensor's principal value of largest size. A coupling is the size of eQVzz/h, for the isotope's tabulated quadrupole moment Q (Stone, IAEA, INDC(NDS)-0833, 2021). A site's number counts its element's sites in the structure's order.", "Spin–orbit coupling is left out, which can move the gradients at and beside Pt. In our tests it moved some heavy elements' by next to nothing, and Bi's in Bi₂Se₃ by over half."], "caution": "Some of these results are doubtful; see the notes after them.", "structure": {"cell": {"a": 3.958, "c": 11.692}, "sites": [["Nb", "2g", 0, 0, 0.3221], ["Pt", "1c", 0.5, 0.5, 0], ["Pt", "2e", 0, 0.5, 0.5], ["Pt", "2h", 0.5, 0.5, 0.3338], ["Pt", "4i", 0, 0.5, 0.1657], ["Cu", "1a", 0, 0, 0]], "relaxed_in": "r²SCAN", "starting_structure": "a calculated one from the Alexandria database"}, "values": {"sites": {"Nb": {"Vzz_1e21_V_per_m2": 0.24, "asymmetry": 0.0, "isotope": "93Nb", "quadrupole_coupling_size_MHz": 1.83, "highest_NQR_line_MHz": 0.304}, "Pt1": {"Vzz_1e21_V_per_m2": -2.06, "asymmetry": 0.0, "Vzz_axis": "along c"}, "Pt2": {"Vzz_1e21_V_per_m2": -5.92, "asymmetry": 0.28, "Vzz_axis": "at right angles to c"}, "Pt3": {"Vzz_1e21_V_per_m2": -6.04, "asymmetry": 0.0, "Vzz_axis": "along c"}, "Pt4": {"Vzz_1e21_V_per_m2": -6.74, "asymmetry": 0.38, "Vzz_axis": "at right angles to c"}, "Cu": {"Vzz_1e21_V_per_m2": 2.44, "asymmetry": 0.0, "isotope": "63Cu", "quadrupole_coupling_size_MHz": 13.0, "highest_NQR_line_MHz": 6.49}}}, "ground_state": {"method": "r²SCAN", "program": "dft", "energy_above_hull_meV_per_atom": 11, "magnetic_order": "none"}, "notes_on_the_results": {"notes": ["By Löwdin's projections in the DFT code, Pt2's d orbitals hold 8.94 electrons, and dxy + dx²−y² − (dxz + dyz)/2 − dz² is −0.01, with z along the axis of Vzz; Pt3's d orbitals hold 8.92 electrons, and dxy + dx²−y² − (dxz + dyz)/2 − dz² is −0.04, with z along the axis of Vzz; Pt4's d orbitals hold 8.93 electrons, and dxy + dx²−y² − (dxz + dyz)/2 − dz² is 0.00, with z along the axis of Vzz. These counts move charge from anions to cations, so they compare only between sites with like neighbours, and to about 0.03 electron. A positive imbalance makes Vzz more positive, but uneven p orbitals, which aren't counted, often outweigh it.", "The gradient at Pt1, Pt2, Pt3 and Pt4 is what is left of large parts that cancel.", "At Nb and Cu, a coarser mesh of k-points may change the gradient by up to a quarter, or by 0.04 × 10²¹ V/m² where it is small.", "We haven't compared a gradient at Pt1, Pt2, Pt3 and Pt4 with measurement, so the known error doesn't cover it."]}, "run_times": {"this_property": ["r²SCAN single point with electric field gradients (12 atoms, 1,014 k-points): 1.8 min on 4 vCPUs (Intel Xeon).", "r²SCAN single point with electric field gradients on a coarser k-mesh as a check (12 atoms, 486 k-points): 53 s on 4 vCPUs (Intel Xeon).", "r²SCAN single point (12 atoms, 486 k-points): 41 s on 4 vCPUs (AMD EPYC).", "Together these used 13 vCPU-minutes."]}}